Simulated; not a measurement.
{"formula": "Ti4RhIr2", "space_group": "R-3m", "property": "Bader charges", "method": {"name": "r²SCAN, with Bader's analysis of the density", "program": "our DFT code", "known_error": "In our tests on over 100 crystals, our DFT code's and VASP's mean charges of an element differed by 0.01 e in the median, and by about 0.3 e at most, in perchlorates, where our DFT code's match a calculation with all the electrons."}, "notes": ["Sites are numbered by element in the order of the structure's list, and are given only where an element's atoms differ by 0.05 e or more.", "A Bader charge is not an oxidation state: in a salt it's usually smaller, and in an alloy it also counts how the atoms share the space.", "Our own script averages the atoms' charges, and gives any maximum of the density on a bond between two like atoms of a non-metal or metalloid to those atoms.", "Electrons between the atoms, as in an electride, count as an atom's unless the density has a maximum there.", "The values leave out spin–orbit coupling."], "values": {"mean_charges_e": {"Ti": 1.47, "Rh": -1.11, "Ir": -2.38}, "charges_of_unlike_sites_e": {"Ti1": 1.43, "Ti2": 1.51}, "mean_basin_volumes_Å3": {"Ti": 10.2, "Rh": 18.3, "Ir": 27.2}}, "structure": {"cell": {"a": 4.327, "c": 20.97}, "sites": [["Ti", "6c", 0, 0, 0.1297], ["Ti", "6c", 0, 0, 0.3809], ["Rh", "3a", 0, 0, 0], ["Ir", "6c", 0, 0, 0.2522]], "relaxed_in": "r²SCAN", "starting_structure": "a calculated one from the Alexandria database"}, "ground_state": {"method": "r²SCAN", "program": "our DFT code", "energy_above_hull_meV_per_atom": 39, "magnetic_order": "none"}, "run_times": {"this_property": ["Our DFT code, r²SCAN single point with Bader charges (7 atoms, 864 k-points): 21 s on 4 vCPUs (AMD EPYC)."]}}